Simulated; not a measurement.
{"formula": "Y2MgAl2", "space_group": "Cmmm", "property": "electric field gradients and quadrupole couplings", "method": {"name": "r²SCAN", "program": "dft", "known_error": "In our tests on 74 crystals, 83 quadrupole couplings of various elements lay typically 10% from the measured ones, and within 25% four times in five, though small ones can be far off."}, "notes": ["The gradients are for atoms at rest. Vzz is the tensor's principal value of largest size. A coupling is the size of eQVzz/h, for the isotope's tabulated quadrupole moment Q (Stone, IAEA, INDC(NDS)-0833, 2021)."], "caution": "Some of these results are doubtful; see the notes after them.", "structure": {"cell": {"a": 4.433, "b": 14.953, "c": 3.625}, "sites": [["Y", "4i", 0, 0.1247, 0], ["Mg", "2c", 0.5, 0, 0.5], ["Al", "4j", 0, 0.2974, 0.5]], "relaxed_in": "r²SCAN", "starting_structure": "a calculated one from the Alexandria database"}, "values": {"sites": {"Y": {"Vzz_1e21_V_per_m2": -3.97, "asymmetry": 0.05}, "Mg": {"Vzz_1e21_V_per_m2": 0.24, "asymmetry": 0.8, "isotope": "25Mg", "quadrupole_coupling_size_MHz": 1.16, "highest_NQR_line_MHz": 0.318}, "Al": {"Vzz_1e21_V_per_m2": 1.99, "asymmetry": 0.3, "Vzz_axis": "along c", "isotope": "27Al", "quadrupole_coupling_size_MHz": 7.04, "highest_NQR_line_MHz": 2.08}}}, "ground_state": {"method": "r²SCAN", "program": "dft", "energy_above_hull_meV_per_atom": 19, "magnetic_order": "none"}, "notes_on_the_results": {"notes": ["By Löwdin's projections, Al's p orbital along the axis of Vzz holds 0.77 electrons, and the two across it 0.87 each on average. These counts move charge from anions to cations, so they compare only between sites with like neighbours, and to about 0.03 electron. In our tests an imbalance of under 0.2 electron followed the gradient poorly.", "At Y and Mg, a coarser mesh of k-points may change the gradient by up to a quarter, or by 0.04 × 10²¹ V/m² where it is small.", "Where the asymmetry is near 1, Vzz's sign and axis say little."]}, "run_times": {"this_property": ["r²SCAN single point with electric field gradients (5 atoms, 3,264 k-points): 9 s on 16 vCPUs (AMD EPYC).", "r²SCAN single point with electric field gradients (5 atoms, 1,728 k-points): 19 s on 4 vCPUs (AMD EPYC).", "r²SCAN single point (5 atoms, 792 k-points): 14 s on 4 vCPUs (AMD EPYC).", "Together these used 4.6 vCPU-minutes."]}}